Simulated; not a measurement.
{"formula": "MnIr3", "space_group": "Pmm2", "property": "Mössbauer parameters", "of": {"nucleus": "193Ir"}, "method": {"name": "r²SCAN", "program": "dft", "known_error": "These runs use the DFT code's usual PAW data, as the ground state did."}, "notes": ["The hyperfine field rests on the calculated magnetic order, leaves out its orbital and dipolar parts, which can be as large, and isn't given as a value. It has hardly been tested at this nucleus, and may be several times off.", "Spin–orbit coupling is left out, which can move the gradients at and beside Ir. In our tests it moved some heavy elements' by next to nothing, and Bi's in Bi₂Se₃ by over half.", "The gradients are those of the magnetic state, whose order, uneven filling of the orbitals or slight distortion can give a site a gradient or an asymmetry that the structure's symmetry forbids.", "Where the asymmetry is near 1, the signs and Vzz's axis say little.", "The line was fitted to shifts from −2.26 to +0.26 mm/s, so one outside that range may be further off.", "The remaining notes are on the crystal's structure and ground state.", "r²SCAN can give a metal moments that are too large, or that the real one lacks, and can choose the wrong order."], "caution": "Some of these results are doubtful; see the notes after them.", "values": {"sites": {"Ir1": {"isomer_shift_mm_per_s": 0.35, "quadrupole_splitting_mm_per_s": -0.62, "Vzz_1e21_V_per_m2": -3.59, "asymmetry": 0.88, "Vzz_axis": "along c", "contact_hyperfine_field_T": null}, "Ir2": {"isomer_shift_mm_per_s": 0.29, "quadrupole_splitting_mm_per_s": 0.06, "Vzz_1e21_V_per_m2": 0.35, "asymmetry": 0.39, "Vzz_axis": "along b", "contact_hyperfine_field_T": null}, "Ir3": {"isomer_shift_mm_per_s": 0.3, "quadrupole_splitting_mm_per_s": -0.3, "Vzz_1e21_V_per_m2": -1.92, "asymmetry": 0.06, "Vzz_axis": "along a (towards a neighbouring Ir)", "contact_hyperfine_field_T": null}}, "mean_isomer_shift_mm_per_s": 0.31}, "structure": {"cell": {"a": 2.736, "b": 4.353, "c": 4.702}, "sites": [["Mn", "1a", 0, 0, 0], ["Ir", "1b", 0, 0.5, 0.3401], ["Ir", "1c", 0.5, 0, 0.5007], ["Ir", "1d", 0.5, 0.5, 0.8417]], "relaxed_in": "r²SCAN", "starting_structure": "a calculated one from the Alexandria database"}, "ground_state": {"method": "r²SCAN", "program": "dft", "energy_above_hull_meV_per_atom": 37, "magnetic_order": "antiferromagnetic"}, "notes_on_the_results": {"notes": ["The parameters are for atoms at rest. Velocities are for the γ ray of 73 keV. The splitting has the sign of eQVzz, for the ground level's tabulated quadrupole moment Q of +751 mb (Stone, IAEA, INDC(NDS)-0833, 2021). A site's number counts its element's sites in the structure's order.", "At Ir1 the calculation gives a contact hyperfine field of size 23.4 T.", "At Ir2, a coarser mesh of k-points changes the quadrupole splitting by 0.01 mm/s.", "At Ir2 the calculation gives a contact hyperfine field of zero.", "At Ir3 the calculation gives a contact hyperfine field of zero.", "By Löwdin's projections in the DFT code, Ir1's d orbitals hold 7.87 electrons, and dxy + dx²−y² − (dxz + dyz)/2 − dz² is −0.06, with z along the axis of Vzz; Ir2's d orbitals hold 7.96 electrons, and dxy + dx²−y² − (dxz + dyz)/2 − dz² is +0.20, with z along the axis of Vzz; Ir3's d orbitals hold 7.98 electrons, and dxy + dx²−y² − (dxz + dyz)/2 − dz² is +0.05, with z along the axis of Vzz. These counts move charge from anions to cations, so they compare only between sites with like neighbours, and to about 0.03 electron. A positive imbalance makes Vzz more positive, but uneven p orbitals, which aren't counted, often outweigh it.", "The isomer shift is against Ir metal, from the density at the nucleus by a straight line that is fitted to the measured shifts of 7 sites. So few sites make the known error itself unsure, and five of them are complex ions, which we calculated in salts of our own choice.", "The remaining notes are on the crystal's structure and ground state.", "Another structure of this formula, one built by analogy with a form of FeIr₃, in space group I4/mmm, lies 21 meV per atom below the crystal."]}, "run_times": {"this_property": ["r²SCAN single point with electric field gradients (8 atoms, 3,600 k-points, spin-polarised): 2.6 min on 16 vCPUs (Intel Xeon).", "r²SCAN single point with electric field gradients on a coarser k-mesh as a check (8 atoms, 1,760 k-points, spin-polarised): 56 s on 16 vCPUs (Intel Xeon).", "r²SCAN single point (8 atoms, 784 k-points, spin-polarised): 56 s on 16 vCPUs (Intel Xeon).", "Together these used 71 vCPU-minutes."]}}